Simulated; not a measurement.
{"series": "cyclo[CCCH2CHCCCHCH2]*, on the clean faces of conductors", "what_changes": "the face", "about": "These values are gathered from the members' own records, and the series may have further members that aren't given here. A pair of members is compared in the methods that have both. The methods disagree on it if two put it in opposite orders, each by more than any stated margin, and it's otherwise too close to tell if one is within that margin. Signs are counted likewise. A percentage is null where the mean size is within the margin. Agreement between methods doesn't show that they're right.", "quantities": [{"quantity": "the energy of 8 CH4(g) → cyclo[CCCH2CHCCCHCH2]* + 13 H2(g), in eV", "methods_and_checks": ["Plane-wave PAW DFT. rev-vdW-DF2 made the structures and vibrations, from starts that learned potentials proposed, and r²SCAN+rVV10, optB88-vdW and RPBE are single points on those structures. optB88-vdW is close kin to rev-vdW-DF2, so their agreement shows little, and RPBE has no dispersion, so it binds large fragments too weakly. A star marks what is adsorbed. Each fragment is alone in its cell on a clean face, where a film that grows is crowded and rough. Energies are electronic, with no zero-point energy unless they say so. Against 9 binding energies of H, O and small molecules on Ru, Rh and Ir, derived from measurements, the mean absolute error was 0.33 eV (29% of the mean size) in rev-vdW-DF2, 0.49 (43%) in r²SCAN+rVV10, 0.33 (29%) in optB88-vdW and 0.29 (25%) in RPBE. In rev-vdW-DF2, all of them were too strong. RPBE's error is mostly that of NH₃ and two alkanes, which it binds too weakly or not at all. In rev-vdW-DF2, 7 differences between them of over 0.2 eV (0.61 on average) were 25% off, and 100% had the right sign. So rev-vdW-DF2 missed our pass mark (0.2 eV and 25%, with differences under 50% off and 85% right in sign). Trends between faces are barely tested. No measured case had a halogen, a precursor or a large ligand, or was on Mo or a compound."], "members": [{"member": "Ir(211)", "rev-vdW-DF2": 7.24, "r²SCAN+rVV10": 8.03, "optB88-vdW": 7.55, "RPBE": 10.45}, {"member": "Rh(211)", "rev-vdW-DF2": 7.54, "r²SCAN+rVV10": 8.39, "optB88-vdW": 7.77, "RPBE": 10.79}], "agreement": {"margin": 0.05, "all methods but RPBE": {"on_each_member's_sign": {"agree": 2, "disagree": 0}, "on_each_pair's_order": {"agree": 1, "disagree": 0}}, "all methods": {"on_each_member's_sign": {"agree": 2, "disagree": 0}, "on_each_pair's_order": {"agree": 1, "disagree": 0}}, "r²SCAN+rVV10 against rev-vdW-DF2": {"on_each_member's_sign": {"agree": 2, "disagree": 0}, "on_each_pair's_order": {"agree": 1, "disagree": 0}, "mean_difference": 0.82, "mean_absolute_difference_as_percent_of_the_mean_size": 11.1, "mean_absolute_difference_in_changes_between_members_as_percent_of_their_mean_size": 20.0}, "optB88-vdW against rev-vdW-DF2": {"on_each_member's_sign": {"agree": 2, "disagree": 0}, "on_each_pair's_order": {"agree": 1, "disagree": 0}, "mean_difference": 0.27, "mean_absolute_difference_as_percent_of_the_mean_size": 3.7, "mean_absolute_difference_in_changes_between_members_as_percent_of_their_mean_size": 26.7}, "RPBE against rev-vdW-DF2": {"on_each_member's_sign": {"agree": 2, "disagree": 0}, "on_each_pair's_order": {"agree": 1, "disagree": 0}, "mean_difference": 3.23, "mean_absolute_difference_as_percent_of_the_mean_size": 43.7, "mean_absolute_difference_in_changes_between_members_as_percent_of_their_mean_size": 13.3}}}]}